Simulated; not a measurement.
{"material": "amorphous Zn₀.₆Sc₀.₄O₁.₂ on SiGe₃", "family": "amorphous insulators on silicon, germanium and other cubic channels", "design": {"channel": "SiGe3", "host": "Zn", "guest": "Sc", "share": 0.4, "nitrogen": 0}, "what": "one periodic stack of amorphous Zn₀.₆Sc₀.₄O₁.₂ and SiGe₃(001), with two interfaces", "formula": "Sc26Zn39Ge64O94Si24", "method": "A stack is periodic, with two abrupt interfaces on SiGe₃(001), and has no native oxide, interlayer, hydrogen or fixed charge. The insulator has just enough extra anions to take the electrons of the faces' cut bonds. The channel is an unstrained, ordered cell of eight atoms, and not a random alloy. The insulator was melted and quenched between the faces by the learned potential PET-MAD, with every mass set to 25 u, under restraints that keep the channel whole, its back bonds free of anions, the anions apart and the film unpolarised. Then r²SCAN relaxed it for up to about eight steps at one k-point, with the channel's inner planes held, and lined up the two sides by the potentials at their atoms. The insulator's edges are medians over 6 cells of the glass alone, which PET-MAD quenched and r²SCAN relaxed. They are from PBE0 with 1/ε∞ of exact exchange, in one snapshot of PET-MAD's zero-point and 300 K vibrations. The channel's edges are HSE06's at r²SCAN's lattice, with the valence edge raised as spin–orbit coupling raises r²SCAN's. The code is our DFT code, but for the channel's lattice and spin–orbit shift and the glass's ε∞, which are VASP's.", "check_against_measurements": {"summary": "This method failed its check, against internal photoemission from one group on 12 channels and photoemission from seven groups on silicon. Between channels, a change in the insulator's conduction edge over the channel's valence edge was 0.68 eV off (root mean square), where 0.5 was allowed and predicting no change gives 0.70. A change of insulator was 0.69 eV off for electrons, against 0.64, and 0.87 for holes, against 0.92. Without silica, both were about twice as far off as predicting no change. Against internal photoemission, the conduction edges of insulators other than silica lay 0.5 eV too low on silicon, on average, and 0.5 eV too high on germanium. Barriers for holes were 0.7 eV too high on average, and Al₂O₃'s and HfO₂'s on silicon 0.9 to 2.3 eV too high. Nine of the alloy channels weren't compared, SiGe among them. The channel's gap, which the barrier for electrons subtracts, is unchecked, as are the density, the permittivity and the bonds.", "properties": {}}, "caveats": ["The potential feels no long-range field, and it sets where the ions near the interface end up, and so the interface's dipole. Melting eight pairs again in r²SCAN moved their mean barriers by up to 0.7 eV, and the standard errors leave that out.", "A stack has a gap if r²SCAN gives it over 0.3 eV at its one k-point. The others are averaged in, and the mean is unsound if they are the majority.", "By our own rule, a cell is partly crystallised if its cations' strongest Bragg peak is over half a perfect crystal's. Glassy ones have 0.15 to 0.4 of it, and some lie between.", "The hybrid's gaps of these glasses can miss those of real films by about 2 eV either way. Silica's is 9.9 eV against a measured 8.9 (Afanas'ev and Stesmans, 2000)."], "this_stack": {"electron_barrier_ev": 1.229, "hole_barrier_ev": 2.333, "r2scan_gap_at_one_k_point_ev": 1.141}, "mean_of_all_stacks": {"electron_barrier_ev": 1.097, "hole_barrier_ev": 2.464, "percent_with_a_gap": 100.0}, "partly_crystallised": false, "strongest_bragg_peak_of_the_cations": 0.291, "mean_atom_of_the_channel_faces": {"bonds_to_insulator_anions": 2.0, "bonds_to_insulator_cations": 0.0, "bonds_along_the_face": 0.0, "share_with_under_four_bonds": 0.0}, "largest_force_left_ev_angstrom": 0.059, "quench_ps": 15.0, "structure_from_learned_potential": {"lattice_angstrom": [[11.229, 0.0, 0.0], [0.0, 11.229, 0.0], [0.0, 0.0, 32.798]], "sites_fractional": [["Ge", 0.9982, 0.9829, 0.4272], ["Ge", 0.2639, 0.2771, 0.4342], ["Ge", 0.9882, 0.4848, 0.4316], ["Ge", 0.2659, 0.7761, 0.4202], ["Ge", 0.4806, 0.9838, 0.4304], ["Ge", 0.7714, 0.2752, 0.4291], ["Ge", 0.4955, 0.4827, 0.4267], ["Ge", 0.777, 0.7764, 0.4314], ["Ge", 0.3723, 0.1316, 0.3889], ["Ge", 0.3805, 0.6238, 0.3848], ["Ge", 0.8778, 0.1267, 0.3875], ["Ge", 0.878, 0.6282, 0.3877], ["Si", 0.1303, 0.3815, 0.3872], ["Si", 0.1283, 0.8828, 0.379], ["Si", 0.6357, 0.3793, 0.3836], ["Si", 0.6302, 0.8807, 0.388], ["Si", 0.2541, 0.0088, 0.3423], ["Si", 0.2499, 0.5019, 0.3435], ["Si", 0.7503, 0.003, 0.3446], ["Si", 0.7537, 0.506, 0.3432], ["Ge", 0.0054, 0.2528, 0.3446], ["Ge", 0.0017, 0.7499, 0.3424], ["Ge", 0.5037, 0.2519, 0.3444], ["Ge", 0.5079, 0.7539, 0.3439], ["Ge", 0.1264, 0.1236, 0.2996], ["Ge", 0.3736, 0.3764, 0.2996], ["Ge", 0.1264, 0.6236, 0.2996], ["Ge", 0.3736, 0.8764, 0.2996], ["Ge", 0.6264, 0.1236, 0.2996], ["Ge", 0.8736, 0.3764, 0.2996], ["Ge", 0.6264, 0.6236, 0.2996], ["Ge", 0.8736, 0.8764, 0.2996], ["Ge", 0.0014, 0.9986, 0.2558], ["Ge", 0.2486, 0.2514, 0.2558], ["Ge", 0.0014, 0.4986, 0.2558], ["Ge", 0.2486, 0.7514, 0.2558], ["Ge", 0.5014, 0.9986, 0.2558], ["Ge", 0.7486, 0.2514, 0.2558], ["Ge", 0.5014, 0.4986, 0.2558], ["Ge", 0.7486, 0.7514, 0.2558], ["Ge", 0.3736, 0.1236, 0.213], ["Ge", 0.3736, 0.6236, 0.213], ["Ge", 0.8736, 0.1236, 0.213], ["Ge", 0.8736, 0.6236, 0.213], ["Si", 0.1264, 0.3764, 0.213], ["Si", 0.1264, 0.8764, 0.213], ["Si", 0.6264, 0.3764, 0.213], ["Si", 0.6264, 0.8764, 0.213], ["Si", 0.2486, 0.9986, 0.1712], ["Si", 0.2486, 0.4986, 0.1712], ["Si", 0.7486, 0.9986, 0.1712], ["Si", 0.7486, 0.4986, 0.1712], ["Ge", 0.0014, 0.2514, 0.1712], ["Ge", 0.0014, 0.7514, 0.1712], ["Ge", 0.5014, 0.2514, 0.1712], ["Ge", 0.5014, 0.7514, 0.1712], ["Ge", 0.1264, 0.1236, 0.1284], ["Ge", 0.3736, 0.3764, 0.1284], ["Ge", 0.1264, 0.6236, 0.1284], ["Ge", 0.3736, 0.8764, 0.1284], ["Ge", 0.6264, 0.1236, 0.1284], ["Ge", 0.8736, 0.3764, 0.1284], ["Ge", 0.6264, 0.6236, 0.1284], ["Ge", 0.8736, 0.8764, 0.1284], ["Ge", 0.0024, 0.999, 0.0822], ["Ge", 0.2448, 0.2522, 0.0805], ["Ge", 0.0032, 0.4969, 0.0817], ["Ge", 0.2556, 0.7449, 0.0854], ["Ge", 0.4966, 0.0046, 0.0856], ["Ge", 0.7559, 0.2451, 0.0857], ["Ge", 0.5061, 0.4944, 0.084], ["Ge", 0.7536, 0.7474, 0.0829], ["Ge", 0.3647, 0.1143, 0.0381], ["Ge", 0.378, 0.6151, 0.0413], ["Ge", 0.8749, 0.1269, 0.0386], ["Ge", 0.8701, 0.6127, 0.0364], ["Si", 0.1308, 0.3825, 0.0343], ["Si", 0.1349, 0.8695, 0.0434], ["Si", 0.6376, 0.3701, 0.0439], ["Si", 0.6347, 0.8913, 0.0468], ["Si", 0.2696, 0.9572, 0.9962], ["Si", 0.247, 0.5232, 0.9916], ["Si", 0.729, 0.021, 0.999], ["Si", 0.7615, 0.4637, 0.9946], ["Ge", 0.9805, 0.2705, 0.9928], ["Ge", 0.0312, 0.7244, 0.0021], ["Ge", 0.5205, 0.2318, 0.004], ["Ge", 0.4978, 0.7731, 0.0101], ["Zn", 0.5106, 0.4951, 0.7452], ["O", 0.0525, 0.0854, 0.8274], ["Zn", 0.5394, 0.8007, 0.7159], ["Zn", 0.2547, 0.5607, 0.789], ["O", 0.2591, 0.7649, 0.9012], ["O", 0.2614, 0.0501, 0.7592], ["O", 0.8683, 0.2228, 0.8788], ["O", 0.706, 0.1017, 0.7214], ["Sc", 0.1407, 0.0594, 0.7135], ["O", 0.7211, 0.9778, 0.6197], ["O", 0.4269, 0.1947, 0.7141], ["O", 0.1674, 0.6535, 0.6684], ["O", 0.013, 0.3039, 0.5465], ["Zn", 0.7267, 0.6946, 0.7736], ["Zn", 0.8863, 0.9366, 0.6225], ["O", 0.7323, 0.7084, 0.4756], ["Sc", 0.9183, 0.9336, 0.519], ["Zn", 0.1996, 0.5897, 0.6092], ["O", 0.4741, 0.8024, 0.8554], ["Sc", 0.5136, 0.4364, 0.9209], ["O", 0.7819, 0.7511, 0.9], ["O", 0.2064, 0.1742, 0.8817], ["Zn", 0.6869, 0.3876, 0.5726], ["Zn", 0.8114, 0.3768, 0.8959], ["Zn", 0.2514, 0.582, 0.8966], ["O", 0.3844, 0.2258, 0.8013], ["Zn", 0.2874, 0.8756, 0.7419], ["O", 0.4866, 0.2478, 0.529], ["Zn", 0.8987, 0.1913, 0.5791], ["O", 0.9655, 0.4036, 0.7], ["O", 0.7511, 0.9958, 0.5229], ["Zn", 0.7073, 0.9831, 0.7658], ["O", 0.8895, 0.8812, 0.4505], ["O", 0.5686, 0.7627, 0.962], ["Zn", 0.4491, 0.0691, 0.7529], ["Zn", 0.381, 0.0652, 0.6695], ["O", 0.4784, 0.6416, 0.7121], ["Sc", 0.2902, 0.2893, 0.7466], ["O", 0.9022, 0.8878, 0.6804], ["O", 0.7037, 0.8128, 0.7345], ["Sc", 0.9753, 0.1941, 0.786], ["O", 0.5071, 0.6157, 0.9047], ["Sc", 0.3341, 0.5761, 0.6836], ["O", 0.2385, 0.7596, 0.7829], ["O", 0.4602, 0.9837, 0.9133], ["O", 0.0325, 0.5257, 0.4817], ["O", 0.7274, 0.2184, 0.5714], ["O", 0.7778, 0.4925, 0.5381], ["O", 0.6132, 0.4035, 0.6281], ["Zn", 0.0228, 0.4648, 0.8384], ["O", 0.585, 0.1399, 0.8655], ["Sc", 0.2291, 0.1263, 0.8165], ["O", 0.5322, 0.5018, 0.5539], ["O", 0.318, 0.4974, 0.9494], ["O", 0.4722, 0.1656, 0.6299], ["Zn", 0.1511, 0.3498, 0.5778], ["O", 0.1469, 0.2607, 0.7843], ["O", 0.3313, 0.6114, 0.839], ["O", 0.9159, 0.3602, 0.7979], ["O", 0.8528, 0.8272, 0.5673], ["Zn", 0.6743, 0.6602, 0.9288], ["Zn", 0.9447, 0.9447, 0.8315], ["Zn", 0.7072, 0.4809, 0.6701], ["O", 0.3757, 0.4122, 0.6632], ["Zn", 0.5127, 0.2942, 0.6722], ["Zn", 0.8478, 0.0347, 0.7007], ["Zn", 0.9252, 0.4308, 0.5198], ["O", 0.9404, 0.7823, 0.8121], ["O", 0.373, 0.8567, 0.985], ["Sc", 0.4127, 0.4133, 0.5146], ["Sc", 0.0052, 0.5455, 0.6664], ["O", 0.2396, 0.0555, 0.5452], ["O", 0.6162, 0.3886, 0.7119], ["O", 0.0636, 0.0219, 0.4747], ["Sc", 0.1502, 0.6379, 0.5115], ["O", 0.3272, 0.8147, 0.5353], ["Zn", 0.8319, 0.7387, 0.6944], ["Zn", 0.4693, 0.9016, 0.5246], ["O", 0.8604, 0.3748, 0.9726], ["O", 0.3852, 0.3791, 0.4473], ["O", 0.0822, 0.6084, 0.5692], ["Zn", 0.005, 0.2506, 0.6785], ["Sc", 0.6854, 0.8929, 0.5667], ["Sc", 0.2984, 0.7933, 0.8394], ["O", 0.2144, 0.2575, 0.4836], ["Zn", 0.1225, 0.86, 0.9207], ["Zn", 0.6273, 0.1156, 0.6091], ["O", 0.182, 0.746, 0.4631], ["O", 0.5725, 0.7559, 0.5457], ["O", 0.1148, 0.8745, 0.7263], ["Sc", 0.0572, 0.7399, 0.7668], ["O", 0.5372, 0.4729, 0.8031], ["Sc", 0.4972, 0.985, 0.8462], ["Zn", 0.1053, 0.162, 0.5166], ["O", 0.7814, 0.5355, 0.7629], ["Sc", 0.124, 0.0508, 0.604], ["O", 0.5496, 0.9851, 0.7896], ["O", 0.4098, 0.373, 0.8778], ["Sc", 0.737, 0.4542, 0.8158], ["Zn", 0.6718, 0.2526, 0.743], ["Zn", 0.8697, 0.869, 0.9263], ["Zn", 0.101, 0.8262, 0.6698], ["Sc", 0.0197, 0.1355, 0.8931], ["Zn", 0.2366, 0.3127, 0.6513], ["Sc", 0.5156, 0.6138, 0.8441], ["O", 0.1427, 0.6208, 0.9833], ["O", 0.4977, 0.275, 0.9523], ["O", 0.0692, 0.8192, 0.525], ["O", 0.3055, 0.5619, 0.5207], ["O", 0.2109, 0.99, 0.9523], ["Zn", 0.2472, 0.337, 0.8839], ["Zn", 0.7472, 0.1624, 0.8406], ["Sc", 0.2089, 0.9089, 0.5065], ["O", 0.9943, 0.0602, 0.5548], ["Zn", 0.3025, 0.0518, 0.9051], ["O", 0.8671, 0.509, 0.8606], ["Zn", 0.8456, 0.6844, 0.8521], ["O", 0.7806, 0.9735, 0.9578], ["Zn", 0.5628, 0.1267, 0.9239], ["O", 0.3543, 0.8908, 0.4451], ["O", 0.8249, 0.0477, 0.8045], ["O", 0.5237, 0.0119, 0.4805], ["Sc", 0.652, 0.6064, 0.5168], ["O", 0.543, 0.5206, 0.4756], ["O", 0.3695, 0.6129, 0.6168], ["O", 0.2176, 0.0087, 0.6609], ["O", 0.975, 0.1293, 0.7275], ["O", 0.0024, 0.7918, 0.9552], ["O", 0.8267, 0.5946, 0.6601], ["O", 0.6442, 0.4037, 0.8772], ["O", 0.6772, 0.2805, 0.8009], ["O", 0.1792, 0.2387, 0.7001], ["O", 0.6839, 0.6492, 0.8267], ["O", 0.9752, 0.1425, 0.6339], ["Zn", 0.0057, 0.756, 0.5772], ["O", 0.0793, 0.5625, 0.79], ["Sc", 0.9473, 0.4849, 0.7536], ["O", 0.3155, 0.9777, 0.8437], ["O", 0.0565, 0.8775, 0.6164], ["O", 0.7004, 0.2198, 0.471], ["Sc", 0.378, 0.1667, 0.5698], ["O", 0.9741, 0.6494, 0.722], ["O", 0.6726, 0.5097, 0.9591], ["Sc", 0.448, 0.4544, 0.6056], ["O", 0.2218, 0.2005, 0.6072], ["O", 0.4261, 0.9237, 0.7104], ["Sc", 0.4426, 0.7992, 0.9197], ["O", 0.0312, 0.2056, 0.9487], ["O", 0.5298, 0.0255, 0.5624], ["O", 0.9945, 0.9532, 0.8925], ["Zn", 0.4083, 0.6719, 0.5555], ["Sc", 0.5151, 0.3055, 0.8333], ["O", 0.33, 0.3644, 0.5705], ["O", 0.3191, 0.4732, 0.743], ["O", 0.14, 0.4621, 0.8799], ["O", 0.1183, 0.4365, 0.6309], ["O", 0.8825, 0.3755, 0.4505], ["Sc", 0.6278, 0.1339, 0.517], ["O", 0.6215, 0.1138, 0.9841]]}, "structure_after_r2scan": {"lattice_angstrom": [[11.229, 0.0, 0.0], [0.0, 11.229, 0.0], [0.0, 0.0, 32.798]], "sites_fractional": [["Ge", 0.9917, 0.9789, 0.4261], ["Ge", 0.2579, 0.2746, 0.4322], ["Ge", 0.982, 0.482, 0.4302], ["Ge", 0.26, 0.7723, 0.4197], ["Ge", 0.4749, 0.9803, 0.4289], ["Ge", 0.7654, 0.2719, 0.4282], ["Ge", 0.4893, 0.4794, 0.4256], ["Ge", 0.7696, 0.7731, 0.4306], ["Ge", 0.3687, 0.1292, 0.3884], ["Ge", 0.3766, 0.6221, 0.3849], ["Ge", 0.8743, 0.125, 0.3872], ["Ge", 0.873, 0.627, 0.3874], ["Si", 0.126, 0.3807, 0.3865], ["Si", 0.125, 0.8799, 0.3789], ["Si", 0.6316, 0.3778, 0.3835], ["Si", 0.6261, 0.8791, 0.3877], ["Si", 0.2512, 0.0061, 0.3418], ["Si", 0.2479, 0.5004, 0.3429], ["Si", 0.7481, 0.0009, 0.344], ["Si", 0.7506, 0.5037, 0.3426], ["Ge", 0.003, 0.251, 0.3439], ["Ge", 0.9991, 0.7477, 0.3418], ["Ge", 0.5011, 0.2501, 0.3437], ["Ge", 0.5054, 0.7519, 0.3435], ["Ge", 0.1264, 0.1236, 0.2996], ["Ge", 0.3736, 0.3764, 0.2996], ["Ge", 0.1264, 0.6236, 0.2996], ["Ge", 0.3736, 0.8764, 0.2996], ["Ge", 0.6264, 0.1236, 0.2996], ["Ge", 0.8736, 0.3764, 0.2996], ["Ge", 0.6264, 0.6236, 0.2996], ["Ge", 0.8736, 0.8764, 0.2996], ["Ge", 0.0014, 0.9986, 0.2558], ["Ge", 0.2486, 0.2514, 0.2558], ["Ge", 0.0014, 0.4986, 0.2558], ["Ge", 0.2486, 0.7514, 0.2558], ["Ge", 0.5014, 0.9986, 0.2558], ["Ge", 0.7486, 0.2514, 0.2558], ["Ge", 0.5014, 0.4986, 0.2558], ["Ge", 0.7486, 0.7514, 0.2558], ["Ge", 0.3736, 0.1236, 0.213], ["Ge", 0.3736, 0.6236, 0.213], ["Ge", 0.8736, 0.1236, 0.213], ["Ge", 0.8736, 0.6236, 0.213], ["Si", 0.1264, 0.3764, 0.213], ["Si", 0.1264, 0.8764, 0.213], ["Si", 0.6264, 0.3764, 0.213], ["Si", 0.6264, 0.8764, 0.213], ["Si", 0.2486, 0.9986, 0.1712], ["Si", 0.2486, 0.4986, 0.1712], ["Si", 0.7486, 0.9986, 0.1712], ["Si", 0.7486, 0.4986, 0.1712], ["Ge", 0.0014, 0.2514, 0.1712], ["Ge", 0.0014, 0.7514, 0.1712], ["Ge", 0.5014, 0.2514, 0.1712], ["Ge", 0.5014, 0.7514, 0.1712], ["Ge", 0.1264, 0.1236, 0.1284], ["Ge", 0.3736, 0.3764, 0.1284], ["Ge", 0.1264, 0.6236, 0.1284], ["Ge", 0.3736, 0.8764, 0.1284], ["Ge", 0.6264, 0.1236, 0.1284], ["Ge", 0.8736, 0.3764, 0.1284], ["Ge", 0.6264, 0.6236, 0.1284], ["Ge", 0.8736, 0.8764, 0.1284], ["Ge", 0.0012, 0.9988, 0.083], ["Ge", 0.2448, 0.2507, 0.0811], ["Ge", 0.0019, 0.4964, 0.0818], ["Ge", 0.2548, 0.745, 0.0854], ["Ge", 0.4963, 0.0041, 0.0857], ["Ge", 0.755, 0.2449, 0.0857], ["Ge", 0.5043, 0.4949, 0.0845], ["Ge", 0.7526, 0.7473, 0.0835], ["Ge", 0.362, 0.1119, 0.0377], ["Ge", 0.3758, 0.6137, 0.0406], ["Ge", 0.8725, 0.1235, 0.0386], ["Ge", 0.865, 0.6114, 0.0366], ["Si", 0.1283, 0.3791, 0.0348], ["Si", 0.1299, 0.8678, 0.0437], ["Si", 0.6328, 0.3686, 0.0441], ["Si", 0.6326, 0.8886, 0.0465], ["Si", 0.2644, 0.9535, 0.9967], ["Si", 0.2392, 0.5213, 0.9926], ["Si", 0.7251, 0.0191, 0.9989], ["Si", 0.7574, 0.4605, 0.9954], ["Ge", 0.9781, 0.2677, 0.9939], ["Ge", 0.0254, 0.7229, 0.003], ["Ge", 0.5174, 0.2293, 0.0044], ["Ge", 0.494, 0.7723, 0.0102], ["Zn", 0.4936, 0.4894, 0.7446], ["O", 0.0378, 0.0812, 0.8276], ["Zn", 0.5249, 0.7956, 0.7151], ["Zn", 0.2421, 0.5575, 0.7885], ["O", 0.2483, 0.7595, 0.9017], ["O", 0.247, 0.0443, 0.7591], ["O", 0.855, 0.2186, 0.8786], ["O", 0.6903, 0.0953, 0.7221], ["Sc", 0.1256, 0.0537, 0.713], ["O", 0.7064, 0.9746, 0.6189], ["O", 0.4106, 0.189, 0.7135], ["O", 0.1522, 0.6486, 0.6674], ["O", 0.0018, 0.2997, 0.5442], ["Zn", 0.7095, 0.688, 0.7727], ["Zn", 0.871, 0.9301, 0.6218], ["O", 0.7256, 0.7057, 0.4751], ["Sc", 0.9057, 0.9298, 0.518], ["Zn", 0.1867, 0.5857, 0.6083], ["O", 0.4607, 0.7966, 0.8556], ["Sc", 0.5046, 0.4309, 0.9209], ["O", 0.7715, 0.7468, 0.9001], ["O", 0.1938, 0.1697, 0.8815], ["Zn", 0.6728, 0.3841, 0.5713], ["Zn", 0.7977, 0.3733, 0.8938], ["Zn", 0.2395, 0.5762, 0.8969], ["O", 0.3671, 0.2242, 0.8013], ["Zn", 0.2727, 0.8695, 0.7418], ["O", 0.4746, 0.2445, 0.5278], ["Zn", 0.8844, 0.1872, 0.5772], ["O", 0.9503, 0.3995, 0.6986], ["O", 0.7388, 0.9914, 0.5217], ["Zn", 0.6921, 0.9777, 0.7667], ["O", 0.8818, 0.8791, 0.4492], ["O", 0.5611, 0.7594, 0.9616], ["Zn", 0.4348, 0.0602, 0.7508], ["Zn", 0.3652, 0.0612, 0.668], ["O", 0.4646, 0.6357, 0.7107], ["Sc", 0.2747, 0.2836, 0.7463], ["O", 0.8851, 0.8827, 0.6795], ["O", 0.6886, 0.8078, 0.7343], ["Sc", 0.9595, 0.1884, 0.7857], ["O", 0.4971, 0.6106, 0.9054], ["Sc", 0.3197, 0.5716, 0.6822], ["O", 0.2252, 0.7541, 0.783], ["O", 0.4491, 0.9784, 0.9131], ["O", 0.0241, 0.5241, 0.4804], ["O", 0.7136, 0.2142, 0.5702], ["O", 0.7675, 0.4868, 0.5368], ["O", 0.5991, 0.3974, 0.6274], ["Zn", 0.0101, 0.4611, 0.8373], ["O", 0.5704, 0.1356, 0.8655], ["Sc", 0.2144, 0.1219, 0.8163], ["O", 0.5221, 0.4973, 0.5531], ["O", 0.3058, 0.4926, 0.9497], ["O", 0.4573, 0.1609, 0.6289], ["Zn", 0.1381, 0.3465, 0.5765], ["O", 0.1299, 0.253, 0.7832], ["O", 0.3177, 0.6062, 0.8392], ["O", 0.9001, 0.3555, 0.7964], ["O", 0.84, 0.8244, 0.5666], ["Zn", 0.6651, 0.6545, 0.9291], ["Zn", 0.9328, 0.9393, 0.8322], ["Zn", 0.6905, 0.4755, 0.6699], ["O", 0.361, 0.4076, 0.662], ["Zn", 0.4971, 0.2886, 0.6712], ["Zn", 0.8301, 0.0288, 0.7], ["Zn", 0.9136, 0.4259, 0.5168], ["O", 0.9288, 0.7777, 0.812], ["O", 0.3667, 0.8527, 0.9855], ["Sc", 0.403, 0.4106, 0.5132], ["Sc", 0.989, 0.5408, 0.6646], ["O", 0.2261, 0.0544, 0.544], ["O", 0.5995, 0.3824, 0.7113], ["O", 0.0548, 0.0195, 0.4738], ["Sc", 0.1403, 0.6365, 0.5107], ["O", 0.3157, 0.8136, 0.5345], ["Zn", 0.8179, 0.7333, 0.6939], ["Zn", 0.4578, 0.8987, 0.5223], ["O", 0.8587, 0.3715, 0.9761], ["O", 0.3787, 0.3761, 0.446], ["O", 0.0708, 0.6059, 0.568], ["Zn", 0.9888, 0.2446, 0.6784], ["Sc", 0.6715, 0.8899, 0.5656], ["Sc", 0.2846, 0.7883, 0.8398], ["O", 0.2062, 0.2516, 0.4811], ["Zn", 0.1134, 0.856, 0.9219], ["Zn", 0.6119, 0.1112, 0.6075], ["O", 0.1744, 0.7461, 0.4626], ["O", 0.5599, 0.7524, 0.5441], ["O", 0.1017, 0.8678, 0.7251], ["Sc", 0.0427, 0.7345, 0.766], ["O", 0.523, 0.468, 0.8025], ["Sc", 0.4837, 0.9793, 0.8463], ["Zn", 0.0933, 0.1607, 0.5145], ["O", 0.7658, 0.5302, 0.7617], ["Sc", 0.1081, 0.0497, 0.6027], ["O", 0.5322, 0.9791, 0.7892], ["O", 0.3975, 0.3695, 0.8784], ["Sc", 0.7224, 0.448, 0.8142], ["Zn", 0.6544, 0.2471, 0.7425], ["Zn", 0.8608, 0.8638, 0.9267], ["Zn", 0.0909, 0.8219, 0.6683], ["Sc", 0.007, 0.1316, 0.8934], ["Zn", 0.2205, 0.3082, 0.6511], ["Sc", 0.5024, 0.6078, 0.8445], ["O", 0.1371, 0.6205, 0.984], ["O", 0.4914, 0.2708, 0.9526], ["O", 0.0575, 0.8162, 0.524], ["O", 0.2959, 0.5598, 0.5197], ["O", 0.2046, 0.9857, 0.9528], ["Zn", 0.2345, 0.3329, 0.8851], ["Zn", 0.7324, 0.1571, 0.8409], ["Sc", 0.1964, 0.9072, 0.5055], ["O", 0.9809, 0.0572, 0.5535], ["Zn", 0.2908, 0.0474, 0.9047], ["O", 0.8535, 0.5044, 0.8588], ["Zn", 0.8311, 0.6801, 0.8515], ["O", 0.7744, 0.974, 0.9569], ["Zn", 0.552, 0.1207, 0.9244], ["O", 0.3505, 0.8862, 0.4436], ["O", 0.8096, 0.0405, 0.8055], ["O", 0.5156, 0.0095, 0.4791], ["Sc", 0.643, 0.6027, 0.5159], ["O", 0.5349, 0.5179, 0.4747], ["O", 0.356, 0.6085, 0.6158], ["O", 0.2025, 0.0059, 0.6602], ["O", 0.9587, 0.1225, 0.727], ["O", 0.9928, 0.787, 0.9557], ["O", 0.81, 0.5894, 0.6598], ["O", 0.6304, 0.4015, 0.8757], ["O", 0.6619, 0.2744, 0.8006], ["O", 0.1629, 0.234, 0.6998], ["O", 0.6698, 0.6446, 0.8262], ["O", 0.9607, 0.1398, 0.6327], ["Zn", 0.9942, 0.7535, 0.5761], ["O", 0.0661, 0.5572, 0.7889], ["Sc", 0.9329, 0.4803, 0.7523], ["O", 0.3021, 0.9731, 0.8442], ["O", 0.0424, 0.8754, 0.6157], ["O", 0.6943, 0.2185, 0.4704], ["Sc", 0.3636, 0.1639, 0.5681], ["O", 0.9595, 0.6438, 0.7213], ["O", 0.6717, 0.5019, 0.958], ["Sc", 0.4344, 0.4502, 0.6044], ["O", 0.2076, 0.1982, 0.6062], ["O", 0.4099, 0.9168, 0.7094], ["Sc", 0.4316, 0.794, 0.92], ["O", 0.0238, 0.2043, 0.9486], ["O", 0.5185, 0.0221, 0.5608], ["O", 0.986, 0.9487, 0.893], ["Zn", 0.3973, 0.67, 0.5539], ["Sc", 0.4996, 0.3009, 0.833], ["O", 0.3174, 0.3606, 0.5687], ["O", 0.3047, 0.4681, 0.7426], ["O", 0.1271, 0.4583, 0.8791], ["O", 0.1047, 0.4332, 0.6296], ["O", 0.8775, 0.372, 0.4494], ["Sc", 0.6173, 0.1316, 0.5158], ["O", 0.6174, 0.112, 0.9844]]}, "definitions": "The barrier for holes is the channel's valence edge less the insulator's, and that for electrons is the insulator's conduction edge less the channel's. By our own rule, the glass's valence edge passes over one filled level for every 20 anions, which in oxides usually puts it 0.2 to 0.7 eV under the highest, and with nitrogen can put it further. Its conduction edge passes over up to as many empty levels that are spread over fewer than ten atoms.", "run_times": ["r²SCAN and HSE06 on the channel's crystal in our DFT code (8 atoms): 227 s on 16 vCPUs (AMD EPYC).", "melt, quench and vibrations of the glass with PET-MAD, 6 runs (121 atoms): 1,532 to 2,779 s each on 4 vCPUs (AMD EPYC, Intel Xeon).", "r²SCAN relaxation of the glass in our DFT code, 6 runs (121 atoms): 198 to 556 s each on 16 vCPUs (AMD EPYC, Intel Xeon).", "levels of the glass in our DFT code, once with HSE06 and twice with dielectric-dependent PBE0, 6 runs (121 atoms): 420 to 1,261 s each on 16 vCPUs (AMD EPYC, Intel Xeon).", "melt and quench of the insulator on the channel with PET-MAD, 10 runs (247 atoms): 689 to 1,807 s each on 16 vCPUs (AMD EPYC, Intel Xeon).", "r²SCAN relaxation of the stack in our DFT code, 10 runs (247 atoms): 240 to 1,325 s each on 16 vCPUs (AMD EPYC, Intel Xeon)."]}